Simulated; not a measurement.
{"property": "adsorption energy", "adsorbate": "MeNH2", "adsorbate_name": "methylamine", "adsorbate_formula": "CH5N", "surface": "bare Cu(111)", "series": ["Adsorption of ammonia and the methylamines on bare Cu(111), changing the number of methyl groups", "Adsorption of ammonia and the primary amines, RNH2, on bare Cu(111), changing the group R", "Adsorption of MeNH2 on the close-packed faces of bare metals, changing the metal", "Adsorption of MeNH2 on the metals, nitrides and oxides that meet in selective deposition, changing the surface"], "definition": "The energy of the slab with one adsorbate, less those of the relaxed clean slab and the free adsorbate, so that a negative one means binding. It has no zero-point, thermal or spin–orbit term.", "method": "Plane-wave PAW DFT, with a dipole correction and Gaussian smearing of 0.2 eV, extrapolated to none. r²SCAN+rVV10 relaxed the slabs at a cutoff of 570 eV with a shifted 2×2 mesh, and their energies are single points with a shifted 4×4 mesh. rev-vdW-DF2, vdW-DF2 and RPBE each relaxed the lowest structure and its references again, with no search of its own (so a looser form may be lower in it) and with the slab scaled to its own lattice, at 510 eV (570 for vdW-DF2). The free adsorbate is in a box, at Γ with 0.01 eV of smearing. The DFT code's cutoffs are the middle of a smooth edge, and its single points have its search for lower electronic states. The slab's runs have no spin.", "slab": "The slab was cut from the bulk crystal, with 4 atomic layers. The lowest 2 are held at the bulk's places. Its cell has 64 Cu, and one adsorbate on one side, which is 1.14 per nm².", "search": "The learned potential PET-MAD with D3 and another learned potential proposed poses from 240 starts and 48 further moves. DFT took a few steps in 7 trials, and went on to relax 2. The search was for the whole molecule, and didn't look for its reactions, whose products may lie much lower. Starts were put in contact, so a barrier may lie between the gas and a structure here.", "known_errors": "Against 16 measured energies of NH₃ and small organic molecules on Cu, Ag, Au and Pt, r²SCAN+rVV10 failed our check. It missed them by 0.22 eV on average (31% of their mean), always binding too strongly, and changes between like cases by 0.22 eV (42%). The other methods' errors in the energies were 11% in rev-vdW-DF2, 34% in vdW-DF2 and 55% in RPBE (4 cases). Against the RPA on its own structures, on Cu, Ru, Mo and TiN, r²SCAN+rVV10 bound molecules more strongly by 0.42 eV on average (44%, in 38 cases), and atoms and radicals by 0.45 eV (12%, in 17). rev-vdW-DF2 did so by 21% and 13%. In 70 random cases, two searches that were at least as thorough as this one differed by over 0.05 eV in five (by up to 1.2 eV, or about 50%), and in a sixth only one of them found a minimum with the molecule whole. So a lower structure is missed in a few per cent or more. In 25 cases, 1.3 to 2 times the area moved the energy by 0.02 eV on average (1%), and 0.19 at most. On ten metallic faces two more held layers moved CO's and O's energies by 0.06 eV on average (2%), and by 0.13 at most.", "adsorption_energy_eV": {"r²SCAN+rVV10": -0.99, "rev-vdW-DF2": -0.83, "vdW-DF2": -0.62, "RPBE": -0.28}, "agreement": "The 4 functionals agree on the sign. They span 0.71 eV, or 72% of r²SCAN+rVV10's value.", "log10_of_the_desorption_rate_per_s": {"about": "Only an estimate, which takes the binding energy for the barrier. Its prefactor of 1e15 per second is assumed, and could be off by two or three powers of ten. Each 0.1 eV of error in the energy is about another, and r²SCAN+rVV10 mostly binds too strongly, so the true rate is probably higher, and may lie outside the range. A reaction may come first.", "150 °C": {"r²SCAN+rVV10": 3, "range_over_the_functionals": [3, 12]}, "300 °C": {"r²SCAN+rVV10": 6, "range_over_the_functionals": [6, 13]}}, "in_r²SCAN+rVV10": {"geometry": {"about": "A bond here is a distance within 0.4 Å of the sum of two covalent radii, or 0.3 Å with H.", "binding": "Its N is bonded to 1 Cu of the surface.", "bonds_to_the_surface": {"adsorbate N (which had bonds to 1 C and 2 H) to surface Cu": {"ang": [2.08], "bond_index_ICOBI": [0.2]}}, "height_of_its_lowest_N_over_the_outermost_Cu_ang": 2.24, "its_most_changed_bonds_free_and_adsorbed_ang": {"C–N": [[1.462, 1.476]], "C–H": [[1.098, 1.091], [1.09, 1.093], [1.09, 1.09]], "N–H": [[1.012, 1.017], [1.012, 1.017]]}, "angles_free_and_adsorbed_deg": {"at its bonded N": [[106.2, 110.2, 110.2], [106.2, 110.1, 110.1]]}, "largest_move_in_the_slab_but_for_H_ang": {"Cu": 0.16}, "shortest_distance_to_its_periodic_images_ang": 7.14}, "parts_of_the_energy_eV": {"straining_the_slab": 0.08, "straining_the_adsorbate": 0.01, "joining_the_two_in_those_shapes": -1.08}, "rVV10's_term_within_the_whole_eV": -0.24, "bader_charges_e": {"net_on_the_adsorbate's_atoms": 0.09, "at_its_closest_bonds_before_and_after": {"adsorbate N (which had bonds to 1 C and 2 H)": [-1.03, -1.06], "surface Cu": [-0.03, 0.17]}}, "dipole_of_the_free_adsorbate_debye": 1.31, "work_function_clean_and_covered_eV": [4.93, 3.83], "d_band_centre_of_the_clean_site_from_the_fermi_level_eV": {"Cu": -2.6}, "other_relaxed_structures": [{"binding": "Its H is near enough to the surface's Cu for a long or partial bond.", "closest_bonds": ["adsorbate H (which had bonds to 1 C) to surface Cu, 2.17 Å"], "energy_from_the_same_zero_eV": -0.4}], "structure": {"about": "In Å, from the slab's nearest atom, with z along the outward normal.", "cell_ang": [[10.07, 0.0, 0.0], [-5.035, 8.721, 0.0], [0.0, 0.0, 23.0]], "adsorbate": ["C 0.95 -0.66 2.84", "N -0.09 0.06 2.08", "H 0.93 -1.71 2.56", "H 1.93 -0.25 2.57", "H 0.80 -0.56 3.92", "H -0.09 1.04 2.33", "H -1.01 -0.30 2.32"], "nearest_atoms_of_the_slab": ["Cu 0.00 0.00 0.00", "Cu 1.27 -2.20 -0.19", "Cu 2.54 0.00 -0.18", "Cu -2.55 0.00 -0.19", "Cu -1.27 2.21 -0.19", "Cu 1.27 2.20 -0.18", "Cu -1.28 -2.20 -0.18", "Cu 3.78 -2.18 -0.16", "Cu 0.00 -4.36 -0.16", "Cu 3.77 2.18 -0.16"]}}, "as_the_other_functionals_relaxed_it": {"rev-vdW-DF2": {"lattice_longer_by_percent": 1.3, "bond_from_its_N_to_Cu_ang": 2.11}, "vdW-DF2": {"lattice_longer_by_percent": 5.4, "bond_from_its_N_to_Cu_ang": 2.21}, "RPBE": {"lattice_longer_by_percent": 3.2, "bond_from_its_N_to_Cu_ang": 2.21}}, "orbital_levels_from_the_vacuum_eV": {"about": "An empty level within 1.2 eV of the vacuum is left out.", "r²SCAN+rVV10": {"free_adsorbate": {"highest_filled": -5.67}}}, "runs_below": "They are those on the slab with its adsorbate, and any that ran out of memory. The references' had like inputs, and are left out with their warnings. The first steps were stopped after six on purpose, which the DFT code can call a failure.", "run_times": ["relaxations with a learned potential, and not DFT (71 atoms): 16 s on one shared H100.", "search for poses with the learned potential PET-MAD-S 1.6.0 and D3 (71 atoms): 1,263 s on 16 vCPUs (AMD EPYC).", "r²SCAN+rVV10 first steps from several poses in the DFT code, 2 runs (71 atoms): 564 to 734 s each on 8 vCPUs (AMD EPYC).", "r²SCAN+rVV10 relaxation, 2 runs (71 atoms): 172 to 464 s each on 8 vCPUs (AMD EPYC).", "r²SCAN+rVV10 single point, 2 runs (71 atoms): 430 to 639 s each on 8 vCPUs (AMD EPYC).", "rev-vdW-DF2 relaxation (71 atoms): 316 s on 8 vCPUs (AMD EPYC).", "rev-vdW-DF2 single point (71 atoms): 146 s on 8 vCPUs (Intel Xeon).", "vdW-DF2 relaxation (71 atoms): 557 s on 8 vCPUs (AMD EPYC).", "vdW-DF2 single point (71 atoms): 161 s on 16 vCPUs (Intel Xeon).", "RPBE relaxation (71 atoms): 291 s on 8 vCPUs (AMD EPYC).", "RPBE single point (71 atoms): 103 s on 16 vCPUs (AMD EPYC)."]}